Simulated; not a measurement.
{"formula": "Zr3Co2Ge4", "space_group": "C2/m", "property": "Bader charges", "method": {"name": "r²SCAN, with Bader's analysis of the density", "program": "our DFT code", "known_error": "In our tests on over 100 crystals, our DFT code's and VASP's mean charges of an element differed by 0.01 e in the median, and by about 0.3 e at most, in perchlorates, where our DFT code's match a calculation with all the electrons."}, "notes": ["Sites are numbered by element in the order of the structure's list, and are given only where an element's atoms differ by 0.05 e or more.", "A Bader charge is not an oxidation state: in a salt it's usually smaller, and in an alloy it also counts how the atoms share the space.", "Our own script averages the atoms' charges, and gives any maximum of the density on a bond between two like atoms of a non-metal or metalloid to those atoms.", "Electrons between the atoms, as in an electride, count as an atom's unless the density has a maximum there.", "The remaining notes are on the crystal's structure and ground state.", "r²SCAN puts the magnetic metals Cr, Fe and Co too low in energy beside many of their compounds, so one that has been made can seem unstable, most of all where that element is among its competing phases.", "r²SCAN can give a metal moments that are too large, or that the real one lacks, and can choose the wrong order."], "structure": {"cell": {"a": 10.056, "b": 4.04, "c": 7.705, "beta": 109.2}, "sites": [["Zr", "2a", 0, 0, 0], ["Zr", "4i", 0.3695, 0, 0.309], ["Co", "4i", 0.3123, 0, 0.6342], ["Ge", "4i", 0.0849, 0, 0.3959], ["Ge", "4i", 0.2943, 0, 0.9258]], "relaxed_in": "r²SCAN", "starting_structure": "a calculated one from the Alexandria database"}, "values": {"mean_charges_e": {"Zr": 1.51, "Co": -0.43, "Ge": -0.92}, "charges_of_unlike_sites_e": {"Zr1": 1.46, "Zr2": 1.53, "Ge1": -0.83, "Ge2": -1.0}, "mean_basin_volumes_Å3": {"Zr": 14.6, "Co": 13.3, "Ge": 19.4}}, "ground_state": {"method": "r²SCAN", "program": "our DFT code", "energy_above_hull_meV_per_atom": 30, "magnetic_order": "antiferromagnetic"}, "run_times": {"this_property": ["Our DFT code, r²SCAN single point with Bader charges (18 atoms, 288 k-points, spin-polarised): 62 s on 16 vCPUs (AMD EPYC)."]}}